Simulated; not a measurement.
{"formula": "V", "space_group": "Pmma", "property": "phonon spectrum", "method": {"name": "harmonic phonons by finite displacements in r²SCAN", "program": "Our DFT code for the forces and phonopy 4.13 for the dynamical matrices, with our own scripts for the force constants, their interpolation and the sums", "known_error": "In our tests of r²SCAN, 11 of 136 crystals with a measured structure had an imaginary mode, and in 7 crystals whose lowest mode was at 20i to 73i cm⁻¹, VASP's lay within 9 cm⁻¹ of it. Those tests had phonopy's usual interpolation, and not this one, which hasn't been tested against measurement. It's least sure for the softest sound waves, which it can make too stiff or too soft, above all in layers, chains or molecules."}, "notes": ["The force constants are from frozen waves at 14 distinct wavevectors, on a superlattice that is at least 13 Å across.", "The electrons are smeared by 0.15 eV, which weakens any anomaly that comes from the Fermi surface.", "The zone's boundary is listed only where a wave doubles the cell.", "In a metal an imaginary mode can depend on the functional: in our test on a compound without moments, one of about 70i cm⁻¹ in r²SCAN was a real 75 in PBEsol.", "The k-points can move a metal's low modes far: in our tests a denser mesh raised one by half in one metal, and made a large imaginary one real in another.", "A negative frequency is an imaginary one.", "Wavevectors q are in the reciprocal axes of the conventional cell."], "caution": "Some of these results are doubtful; see the notes after them.", "structure": {"cell": {"a": 4.898, "b": 4.458, "c": 2.451}, "sites": [["V", "2a", 0, 0, 0], ["V", "2f", 0.25, 0.5, 0.4379]], "relaxed_in": "r²SCAN", "starting_structure": "a calculated one from the Alexandria database"}, "values": {"has_imaginary_modes": true, "most_imaginary_frequency_cm-1": -72, "most_imaginary_at": "Γ", "highest_frequency_cm-1": 333, "optical_frequencies_at_gamma_cm-1": [-72, 87, 196, 203, 217, 223, 263, 274, 292], "frequencies_at_zone_boundary_cm-1": {"q = (1/2, 0, 0)": [-55, -55, 103, 103, 151, 151, 183, 183, 245, 245, 256, 256], "q = (0, 0, 1/2)": [-54, -17, 167, 195, 210, 221, 292, 296, 314, 321, 332, 333], "q = (0, 1/2, 0)": [50, 96, 114, 118, 120, 125, 211, 215, 232, 240, 284, 304], "q = (0, 1/2, 1/2)": [66, 87, 133, 184, 238, 241, 301, 301, 304, 305, 310, 314], "q = (1/2, 1/2, 0)": [84, 84, 93, 93, 162, 162, 164, 164, 248, 248, 251, 251], "q = (1/2, 0, 1/2)": [173, 173, 202, 202, 209, 209, 221, 221, 306, 306, 312, 312], "q = (1/2, 1/2, 1/2)": [194, 194, 200, 200, 208, 208, 225, 225, 301, 301, 301, 301]}, "dispersion_cm-1": {"(ζ, 0, 0)": {"ζ = 0": [-72, 0, 0, 0, 87, 196, 203, 217, 223, 263, 274, 292], "ζ = 1/8*": [-70, -19, 24, 41, 94, 194, 197, 206, 236, 262, 270, 287], "ζ = 1/4*": [-65, -35, 48, 84, 113, 167, 186, 215, 246, 254, 260, 276], "ζ = 3/8*": [-61, -47, 74, 123, 135, 142, 172, 223, 229, 252, 258, 262], "ζ = 1/2": [-55, -55, 103, 103, 151, 151, 183, 183, 245, 245, 256, 256]}, "(0, ζ, 0)": {"ζ = 0": [-72, 0, 0, 0, 87, 196, 203, 217, 223, 263, 274, 292], "ζ = 1/8*": [-61, 27, 29, 66, 90, 191, 197, 218, 225, 259, 277, 294], "ζ = 1/4*": [-25, 56, 56, 89, 130, 176, 181, 223, 230, 250, 281, 299], "ζ = 3/8*": [41, 85, 88, 94, 150, 155, 178, 229, 236, 237, 284, 303], "ζ = 1/2": [50, 96, 114, 118, 120, 125, 211, 215, 232, 240, 284, 304]}, "(0, 0, ζ)": {"ζ = 0": [-72, 0, 0, 0, 87, 196, 203, 217, 223, 263, 274, 292], "ζ = 1/8*": [-38, 54, 66, 87, 127, 193, 214, 218, 226, 259, 282, 295], "ζ = 1/4": [-64, 108, 154, 181, 190, 205, 214, 224, 246, 253, 295, 304], "ζ = 3/8*": [-74, 107, 164, 188, 206, 241, 261, 272, 287, 295, 308, 317], "ζ = 1/2": [-54, -17, 167, 195, 210, 221, 292, 296, 314, 321, 332, 333]}}, "density_of_states": {"bin_width_cm-1": 20, "percent_of_modes": [0, 1, 2, 2, 3, 5, 5, 6, 8, 10, 10, 11, 8, 11, 10, 5, 0], "percent_imaginary": 1.9}, "mean_frequency_cm-1": null, "zero_point_energy_meV_per_atom": null, "vibrational_entropy_J_per_K_mol_atoms": null, "isochoric_heat_capacity_J_per_K_mol_atoms": null}, "ground_state": {"method": "r²SCAN", "program": "our DFT code", "energy_above_hull_meV_per_atom": null, "magnetic_order": "none"}, "notes_on_the_results": {"notes": ["For the interpolation, each force constant is shared among its pair's periodic images, with weights that fall as the seventh power of their distance, and the shares are then adjusted to meet Born and Huang's conditions of rotational invariance and zero stress. That leaves the modes at the superlattice's own wavevectors as they were calculated.", "The imaginary modes weren't calculated again with more k-points, although too few can make one where the bands are steep.", "There are imaginary modes at 4 of the 14 wavevectors that were calculated. The lowest calculated mode is 72i cm⁻¹ at Γ. It moves the atoms mostly along c. So the crystal, as calculated, would distort at 0 K, unless zero-point motion prevents it. Heat can make such a structure stable, which harmonic phonons can't show.", "The sums over the modes don't count as values, since they need every mode to be real. With every imaginary mode, which is 1.9% of all, taken as a real one of the same size, the sums over the zone give a mean frequency of 202 cm⁻¹, a zero-point energy of 37.6 meV per atom, and at 298 K an entropy of 29.1 and a heat capacity of 22.9 J/(K·mol of atoms).", "The dispersion's lines are in the reciprocal axes of the conventional cell, and run from Γ up to the wave that doubles the primitive cell. A point with * is interpolated, which is least sure for the lowest branches, and can make a real mode imaginary, or an imaginary one real. A mode with * that lies below the lowest calculated one may be the interpolation's own error.", "The remaining notes are on the crystal's structure and ground state.", "The crystal's relaxation began in space group Pbcm with 8 atoms in the primitive cell, and ended within 0.03 Å of the higher symmetry of space group Pmma."]}, "run_times": {"this_property": ["Our DFT code, r²SCAN single point (4 atoms, 3,360 k-points): 45 s on 4 vCPUs (Intel Xeon).", "Our DFT code, r²SCAN single point, 43 runs: from 24 s (4 atoms, 3,360 k-points) to 17 min (32 atoms, 420 k-points) on 16 vCPUs (Intel Xeon), summing to 3.1 h.", "phonopy, phonon spectrum and thermal properties from given force constants (4 atoms): 2 s on 4 vCPUs (AMD EPYC).", "phonopy, phonon spectrum and thermal properties from given force constants (4 atoms): 1 s on 1 vCPU (Intel Xeon).", "phonopy, phonon density of states from given force constants (4 atoms): 1 s on 1 vCPU (Intel Xeon).", "phonopy, phonon dispersion from given force constants (4 atoms): 1 s on 1 vCPU (Intel Xeon).", "Together these used 50 vCPU-hours."]}}